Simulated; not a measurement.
{"formula": "(NH4)2TcCl6", "space_group": "Fm-3m", "property": "relaxed structure and formation energy", "method": {"name": "r²SCAN+rVV10", "program": "dft", "known_error": "On molecular and organic crystals with hydrogen in our tests, none with a Hubbard U, it put 14 formation energies 0.1 eV per atom below their measured enthalpies, and made volumes 5% too small, on average. Its competing phases and elements may have used any of our builds. Put on one zero, their energies agreed within 0.13 meV per atom in nine of ten, but about one magnetic run in fifty ended in another state."}, "notes": ["A learned potential took the relaxation's first steps, and DFT finished it. No distortion of lower symmetry was looked for, except any that an order of spins or orbitals brings, so the crystal may be unstable against one.", "The hull is built from a list of measured and predicted phases of these elements, in the same method. Most of those were relaxed by a learned potential and then loosely by DFT, which in a few left the potential's cell as it was.", "In our tests the cohesive energies of 22 transition metals missed by 0.4 eV per atom on average, and a compound carries its elements' errors in proportion.", "The density takes Tc's mass number as 98.", "The formation energy leaves out zero-point energy, which matters with so much hydrogen, and in our tests those of compounds rich in N–H bonds lay 0.06 to 0.19 eV per atom below their measured enthalpies.", "The cohesive energy is relative to free atoms, and not to free molecules.", "Our list of phases has no other structure of this formula, so none was compared.", "Technetium has no stable isotope, so this crystal is radioactive.", "Its gap is called direct or indirect in the zone of the magnetic cell, which is twice as large as the crystal's primitive cell and folds its bands.", "Without a U, the gap in r²SCAN+rVV10 of a compound with moments on an open d shell can be several times too narrow.", "r²SCAN+rVV10 can choose the wrong magnetic order, or give one to a crystal that really has none."], "values": {"formation_energy_eV_per_atom": -0.854, "energy_above_hull_meV_per_atom": 0, "cohesive_energy_eV_per_atom": 3.37, "band_gap_eV": 1.87, "gap_is_direct": false, "least_direct_gap_eV": 2.07, "density_g_per_cm3": 2.47, "volume_Å3_per_atom": 13.7, "magnetic_order": "antiferromagnetic", "kind_of_order_is_decided_in_this_method": true, "net_moment_μB_per_formula_unit": 0.0, "dimensions_of_bonding": 0, "is_polar": false, "nearest_neighbours_Å": {"N–H": 1.03, "Tc–Cl": 2.36}, "neighbours": {"N": "4 H at 1.03 Å", "H": "1 N at 1.03 Å, facing 3 Cl at 2.70 Å (N–H···Cl 130°)", "Tc": "6 Cl at 2.36 Å [TcCl₆ octahedron]", "Cl": "1 Tc at 2.36 Å"}, "lowest_mixture_of_other_formulas": [{"formula": "NH4Cl", "space_group": "P-43m", "share_of_atoms": 0.706, "formation_energy_eV_per_atom": -0.706, "structure_is_from": "the Materials Project"}, {"formula": "TcCl4", "space_group": "Pbca", "share_of_atoms": 0.294, "formation_energy_eV_per_atom": -1.039, "structure_is_from": "the Materials Project"}], "energy_above_that_mixture_meV_per_atom": -50}, "structure": {"cell": {"a": 9.766}, "sites": [["N", "8c", 0.25, 0.25, 0.25], ["H", "32f", 0.3106, 0.3106, 0.3106], ["Tc", "4a", 0, 0, 0], ["Cl", "24e", 0.2417, 0, 0]], "relaxed_in": "r²SCAN+rVV10", "before_relaxation": {"source": "a calculated one, made by putting other elements into a structure from the Materials Project or the Crystallography Open Database and relaxing it with the learned potential PET-OMat", "space_group": "Fm-3m", "cell": {"a": 9.993}, "sites": [["N", "8c", 0.25, 0.25, 0.25], ["H", "32f", 0.3096, 0.3096, 0.3096], ["Tc", "4a", 0, 0, 0], ["Cl", "24e", 0.2365, 0, 0]]}}, "notes_on_the_results": {"notes": ["The strongest bonds, judged by their lengths, form separate TcCl₆ and NH₄ groups, and the shortest contact between those is H–Cl at 2.70 Å. Between atoms other than H it is N–Cl at 3.45 Å.", "The formation energy is relative to N₂ molecules, H₂ molecules, hcp Tc and Cl₂ molecules.", "The relaxed crystal is itself among the listed phases, one from our own calculations."]}, "run_times": {"relaxation_and_ground_state": ["r²SCAN+rVV10 single point, 6 runs: from 7 s (17 atoms, 3×3×3 k-mesh, light settings) to 28 s (34 atoms, 16 k-points, spin-polarised, light settings) on 4 vCPUs (Intel Xeon), summing to 97 s.", "r²SCAN+rVV10 relaxation, 3 runs (spin-polarised): from 7 s (17 atoms, 6×6×6 k-mesh, 2 steps) to 25 s (34 atoms, 108 k-points, 5 steps) on 16 vCPUs (Intel Xeon), summing to 46 s.", "r²SCAN+rVV10 single point with band energies, 2 runs (34 atoms, 108 k-points, spin-polarised): 16 s (bands at 13 k-points) and 27 s (bands at 34 k-points) on 16 vCPUs (Intel Xeon).", "Together these used 30 vCPU-minutes."]}}